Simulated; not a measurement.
{"formula": "LiCrMo2O8", "space_group": "P-1", "property": "Bader charges", "method": {"name": "r²SCAN+U (U = 1 eV on Cr and 2.7 eV on Mo), with Bader's analysis of the density", "program": "our DFT code", "known_error": "In our tests on over 100 crystals, our DFT code's and VASP's mean charges of an element differed by 0.01 e in the median, and by about 0.3 e at most, in perchlorates, where our DFT code's match a calculation with all the electrons."}, "notes": ["Sites are numbered by element in the order of the structure's list, and are given only where an element's atoms differ by 0.05 e or more.", "A Bader charge is not an oxidation state: in a salt it's usually smaller, and in an alloy it also counts how the atoms share the space.", "Our own script averages the atoms' charges, and gives any maximum of the density on a bond between two like atoms of a non-metal or metalloid to those atoms.", "The remaining notes are on the crystal's structure and ground state.", "In our tests on oxides, the gap in r²SCAN with a U missed measured ones by 0.5 eV on average, and was about as often too wide as too narrow.", "r²SCAN+U can choose the wrong magnetic order, or give one to a crystal that really has none."], "structure": {"cell": {"a": 6.704, "b": 7.147, "c": 7.251, "alpha": 91.08, "beta": 110.11, "gamma": 105.51}, "sites": [["Li", "2i", 0.2268, 0.0495, 0.2443], ["Cr", "2i", 0.4088, 0.6006, 0.8231], ["Mo", "2i", 0.176, 0.5313, 0.2815], ["Mo", "2i", 0.3315, 0.0747, 0.7834], ["O", "2i", 0.0936, 0.9821, 0.8327], ["O", "2i", 0.1167, 0.5529, 0.8502], ["O", "2i", 0.2402, 0.5346, 0.5389], ["O", "2i", 0.2493, 0.0755, 0.5329], ["O", "2i", 0.282, 0.7714, 0.2427], ["O", "2i", 0.3087, 0.3657, 0.2194], ["O", "2i", 0.4234, 0.3393, 0.8887], ["O", "2i", 0.4802, 0.8863, 0.8405]], "relaxed_in": "r²SCAN+U (U = 1 eV on Cr and 2.7 eV on Mo)", "starting_structure": "a calculated one from the Materials Project"}, "values": {"mean_charges_e": {"Li": 0.92, "Cr": 1.96, "Mo": 2.8, "O": -1.06}, "charges_of_unlike_sites_e": {"O1": -0.96, "O2": -1.07, "O3": -1.06, "O4": -0.93, "O5": -1.03, "O6": -1.09, "O7": -1.16, "O8": -1.19}, "mean_basin_volumes_Å3": {"Li": 3.4, "Cr": 7.6, "Mo": 10.4, "O": 15.5}}, "ground_state": {"method": "r²SCAN+U", "program": "our DFT code", "energy_above_hull_meV_per_atom": 0, "magnetic_order": "antiferromagnetic"}, "run_times": {"this_property": ["Our DFT code, r²SCAN+U single point with Bader charges (48 atoms, 75 k-points, spin-polarised): 2.4 min on 16 vCPUs (AMD EPYC)."]}}